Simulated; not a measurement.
{"material": "amorphous SiO₂/largely crystalline HfO₂ with an oxide layer of 50% Ba and 50% Th", "family": "dipole layers between amorphous silica and largely crystalline hafnia", "design": {"dopant": "Ba", "codopant": "Th", "share": 50}, "added_cations_1e14_per_cm2": {"Ba": 3.63, "Th": 3.63}, "method": "Learned potentials made this structure. NEP89 quenched the two films, and PET-MAD relaxed them, and then, with every mass set to 25 u, melted the middle of the stack at 5000 K, held it at 3200 K for 4.5 ps, cooled it to 1400 K in 9 ps and then to 100 K, and relaxed it. r²SCAN at 500 eV (PAW, Γ point, dipole correction) then relaxed it for up to 12 steps, towards 0.12 eV/Å. Atoms tagged 0 stayed where the potentials put them, and those tagged 2 moved as one body. The undoped stacks' and crystalline oxides' values were calculated beforehand in the DFT code, with the same PAW files. A threshold shift is the vacuum step of a blank, which is the same stack with a layer of HfO₂, less this stack's.", "check_against_measurements": "This method missed its check: for six elements, differences between mean shifts were 0.32 V off, where 0.25 was allowed and predicting no change gives 0.44. That supports a large change's direction, and not its size. The other quantities are unchecked. No measured shift was compared for Ba. No measured shift was compared for Th.", "limits": "There is no silicon channel, gate metal or fixed charge, and the layer was put at the interface by hand. The potentials have no explicit long-range electrostatics. PET-MAD's energies favour large dipoles more than r²SCAN's do, so it probably exaggerates differences between layers. The slab's free faces can set its gap. The melt's height is fixed by an assumed volume for each oxide, which the added thickness mostly repeats.", "note": "This is one small glass. Its step scatters from glass to glass by 0.6 to 1.2 V, depending on the layer, so only the mean of many is a prediction. A state's shares are as the DFT code divides it among the atoms, and another division would give other shares.", "zero_of_the_shifts": "The blank only adds HfO₂ to HfO₂, which should shift nothing, yet its vacuum step lies 0.26 ± 0.05 V from that of the stack with no layer, for an unknown cause. So the zero of these shifts is unsure by about that much, and those from the blank were mostly more negative than the measured ones.", "threshold_shift_of_all_cells_V": {"mean": -1.018, "standard_error": 0.074, "cells": 128, "mean_from_the_stack_with_no_layer": -0.753}, "r2SCAN": {"vacuum_step_hafnia_less_silica_eV": -1.162, "slab_gap_eV": 4.228, "highest_filled_state_shares": {"O": 0.94, "Si": 0.03, "Hf": 0.0, "Th": 0.03, "Ba": 0.01}, "lowest_empty_state_shares": {"O": 0.4, "Si": 0.0, "Hf": 0.6, "Th": 0.0, "Ba": 0.0}, "threshold_shift_V": -0.382, "largest_force_left_eV_per_angstrom": 0.409, "dopants": {"Ba": {"effective_coordination_number": 6.06, "oxygen_bond_angstrom": 2.723, "share_of_its_oxygens_on_Si": 0.56, "share_of_its_oxygens_on_Hf": 0.44}, "Th": {"effective_coordination_number": 5.23, "oxygen_bond_angstrom": 2.305, "share_of_its_oxygens_on_Si": 0.63, "share_of_its_oxygens_on_Hf": 0.26}}, "Si_O_Si_bridges": 40, "oxygens_on_one_Si": 16, "O_O_bonds": 0}, "structure_from_the_learned_potentials": {"cell_angstrom": [10.5, 10.5, 30.0], "elements": "O Si Si Si O O O Si O O O O O O O Si O O Si Si O O Si O O Si O O Si O Si O Si O Si O O O Si O O O O O Si Si O O O Si O O O O Si O O Si O O O O O Si O Si O Si Si Si O O O O O Hf O Hf O O Hf Hf Hf Hf Hf O O O Hf O O O O Hf O Hf O O O O O O O O O O O O O Hf O Hf Hf O Hf Hf O O O O Hf Hf O O O Hf O O Hf O Hf Hf Hf O O O Hf O O O O Hf O O Th O O O O O Ba O Th Ba Th O O O Th O O Ba O Ba", "tags": "11101010011010101100010010001110100001111110111101101010100001010011101011112111111121212122222122121222122212212221111121112221112222112212212111111111111111111111", "positions_angstrom": [[4.978, 7.342, 13.172], [6.453, 10.107, 10.296], [9.043, 6.986, 12.548], [6.634, 8.382, 7.632], [6.395, 7.729, 15.321], [3.826, 2.789, 8.947], [7.825, 10.482, 11.042], [9.465, 2.589, 8.4], [0.504, 2.255, 7.936], [7.906, 0.573, 17.019], [1.656, 8.59, 13.09], [0.215, 10.23, 7.894], [5.732, 9.176, 11.422], [9.564, 5.928, 6.213], [5.718, 0.98, 9.848], [0.152, 10.073, 6.258], [2.782, 3.972, 12.148], [5.471, 3.583, 10.965], [8.408, 1.641, 5.963], [4.251, 2.934, 7.408], [5.741, 6.997, 7.634], [5.865, 1.946, 14.376], [5.97, 5.375, 7.555], [7.142, 5.053, 6.491], [3.478, 8.134, 11.134], [5.689, 0.572, 6.225], [8.088, 7.968, 7.089], [10.138, 7.206, 8.523], [10.4, 1.727, 11.035], [0.957, 7.938, 10.56], [5.364, 5.042, 10.239], [8.391, 1.663, 7.598], [2.459, 5.083, 11.016], [6.766, 9.087, 9.074], [2.854, 0.858, 6.271], [1.548, 0.157, 5.599], [4.211, 0.313, 5.555], [1.073, 0.933, 10.135], [0.105, 6.67, 9.986], [7.903, 10.471, 13.79], [3.74, 5.286, 10.03], [5.736, 6.496, 10.88], [1.101, 5.328, 10.064], [4.683, 4.481, 7.108], [6.248, 6.73, 14.04], [1.245, 1.203, 15.815], [9.146, 8.606, 12.488], [9.304, 2.273, 9.977], [3.076, 2.492, 6.346], [9.363, 4.239, 17.167], [7.543, 6.648, 13.069], [6.43, 4.784, 8.991], [9.352, 6.427, 11.021], [9.149, 4.119, 8.004], [4.981, 7.765, 11.606], [2.651, 0.53, 7.881], [1.518, 10.122, 15.844], [9.586, 7.378, 6.99], [9.504, 0.503, 5.565], [8.792, 3.213, 5.564], [6.974, 1.133, 5.375], [3.953, 1.643, 11.588], [6.045, 9.573, 6.72], [4.696, 2.203, 10.322], [5.433, 1.809, 7.262], [8.686, 4.574, 6.51], [9.93, 0.609, 12.146], [8.645, 10.123, 12.384], [2.01, 7.804, 11.78], [1.196, 0.878, 8.515], [8.007, 3.651, 16.508], [10.424, 8.464, 6.092], [10.229, 8.147, 18.825], [1.367, 8.027, 20.949], [1.271, 2.903, 20.72], [10.207, 9.452, 20.453], [10.149, 1.332, 22.81], [3.457, 4.076, 20.469], [5.171, 4.941, 19.829], [7.053, 7.752, 18.825], [4.872, 1.538, 18.544], [9.913, 3.945, 20.489], [6.72, 9.021, 20.356], [8.187, 1.227, 18.878], [6.649, 5.111, 24.199], [2.497, 4.879, 14.866], [4.901, 9.063, 24.563], [4.916, 2.594, 20.993], [4.901, 7.695, 23.093], [1.379, 0.048, 20.769], [3.145, 3.86, 22.613], [6.649, 6.578, 22.804], [10.153, 3.86, 22.616], [10.149, 5.109, 24.202], [3.147, 1.331, 22.808], [8.736, 6.753, 19.293], [4.896, 3.813, 24.563], [1.402, 9.059, 24.565], [2.814, 8.324, 18.73], [10.148, 6.579, 22.808], [8.402, 2.562, 20.895], [1.401, 3.812, 24.575], [1.398, 1.002, 24.625], [8.399, 1.006, 24.624], [4.878, 8.363, 20.914], [8.396, 6.257, 24.622], [6.656, 3.858, 22.616], [4.9, 1.004, 24.617], [6.628, 2.697, 18.774], [4.9, 2.444, 23.092], [6.657, 9.108, 22.61], [1.568, 1.464, 19.285], [1.399, 7.694, 23.09], [1.398, 6.256, 24.622], [8.4, 7.696, 23.091], [2.343, 3.917, 16.698], [4.267, 3.611, 16.307], [8.102, 5.105, 20.327], [10.238, 0.563, 18.912], [2.581, 5.748, 20.381], [10.149, 10.356, 24.196], [1.594, 6.804, 19.11], [3.378, 0.495, 19.441], [3.169, 3.01, 18.778], [3.151, 6.58, 22.808], [6.652, 10.359, 24.195], [10.151, 9.108, 22.609], [9.605, 3.275, 18.539], [6.596, 3.757, 20.513], [8.517, 7.915, 20.994], [1.398, 2.447, 23.099], [8.401, 2.448, 23.097], [3.148, 10.356, 24.194], [8.404, 3.814, 24.574], [6.19, 0.188, 19.322], [9.012, 3.64, 13.619], [3.148, 5.108, 24.2], [6.653, 1.33, 22.805], [1.524, 1.946, 17.261], [4.901, 6.256, 24.625], [8.403, 9.062, 24.566], [3.06, 9.227, 20.459], [3.148, 9.108, 22.608], [2.206, 5.696, 17.548], [0.589, 4.344, 13.643], [10.493, 5.667, 19.779], [8.903, 5.772, 17.516], [8.37, 10.334, 20.381], [4.075, 9.762, 14.336], [10.188, 1.319, 15.355], [2.262, 0.469, 12.804], [5.759, 5.236, 14.466], [8.168, 2.19, 14.844], [9.605, 9.266, 16.298], [4.3, 3.516, 13.992], [4.779, 0.668, 16.868], [10.118, 6.387, 13.577], [0.543, 2.852, 11.922], [5.816, 10.192, 15.215], [2.123, 2.251, 14.847], [2.144, 6.232, 12.172], [2.72, 7.805, 15.228], [0.161, 4.16, 16.182], [6.016, 5.457, 17.201]]}, "structure_after_r2SCAN": {"cell_angstrom": [10.5, 10.5, 30.0], "elements": "O Si Si Si O O O Si O O O O O O O Si O O Si Si O O Si O O Si O O Si O Si O Si O Si O O O Si O O O O O Si Si O O O Si O O O O Si O O Si O O O O O Si O Si O Si Si Si O O O O O Hf O Hf O O Hf Hf Hf Hf Hf O O O Hf O O O O Hf O Hf O O O O O O O O O O O O O Hf O Hf Hf O Hf Hf O O O O Hf Hf O O O Hf O O Hf O Hf Hf Hf O O O Hf O O O O Hf O O Th O O O O O Ba O Th Ba Th O O O Th O O Ba O Ba", "tags": "11101010011010101100010010001110100001111110111101101010100001010011101011112111111121212122222122121222122212212221111121112221112222112212212111111111111111111111", "positions_angstrom": [[4.897, 7.219, 13.073], [6.43, 10.124, 10.281], [9.025, 6.99, 12.453], [6.634, 8.382, 7.632], [6.288, 7.619, 15.196], [3.826, 2.789, 8.947], [7.774, 10.574, 11.036], [9.465, 2.589, 8.4], [0.504, 2.255, 7.936], [7.85, 0.854, 16.652], [1.663, 8.484, 13.14], [0.215, 10.23, 7.894], [5.707, 9.195, 11.404], [9.564, 5.928, 6.213], [5.666, 0.987, 9.823], [0.152, 10.073, 6.258], [2.842, 3.953, 11.885], [5.466, 3.665, 10.962], [8.408, 1.641, 5.963], [4.251, 2.934, 7.408], [5.741, 6.997, 7.634], [5.979, 1.953, 14.27], [5.97, 5.375, 7.555], [7.142, 5.053, 6.491], [3.425, 8.182, 11.113], [5.689, 0.572, 6.225], [8.088, 7.968, 7.089], [10.138, 7.206, 8.523], [10.446, 1.734, 11.011], [0.921, 7.922, 10.578], [5.362, 5.11, 10.195], [8.391, 1.663, 7.598], [2.483, 5.092, 10.825], [6.766, 9.087, 9.074], [2.854, 0.858, 6.271], [1.548, 0.157, 5.599], [4.211, 0.313, 5.555], [1.123, 0.932, 10.123], [0.102, 6.655, 9.957], [8.042, 10.486, 13.764], [3.766, 5.363, 9.863], [5.72, 6.577, 10.783], [1.114, 5.332, 9.921], [4.683, 4.481, 7.108], [6.206, 6.642, 13.901], [1.389, 1.42, 15.495], [9.109, 8.606, 12.288], [9.326, 2.269, 9.973], [3.076, 2.492, 6.346], [9.623, 4.604, 16.909], [7.508, 6.695, 12.939], [6.43, 4.784, 8.991], [9.349, 6.345, 10.963], [9.149, 4.119, 8.004], [4.933, 7.794, 11.559], [2.651, 0.53, 7.881], [1.608, 10.334, 15.519], [9.586, 7.378, 6.99], [9.504, 0.503, 5.565], [8.792, 3.213, 5.564], [6.974, 1.133, 5.375], [4.133, 1.735, 11.716], [6.045, 9.573, 6.72], [4.722, 2.251, 10.334], [5.433, 1.809, 7.262], [8.686, 4.574, 6.51], [9.974, 0.587, 12.072], [8.67, 10.139, 12.304], [1.983, 7.763, 11.788], [1.196, 0.878, 8.515], [8.287, 3.839, 16.401], [10.424, 8.464, 6.092], [10.181, 8.6, 18.484], [1.301, 8.541, 20.622], [1.186, 3.363, 20.534], [10.125, 9.913, 20.114], [10.062, 1.85, 22.484], [3.38, 4.558, 20.177], [5.104, 5.324, 19.45], [7.036, 8.235, 18.42], [4.664, 2.02, 17.947], [9.873, 4.444, 20.2], [6.626, 9.449, 19.977], [7.98, 1.536, 18.541], [6.562, 5.629, 23.873], [2.807, 4.944, 14.692], [4.813, 9.581, 24.237], [4.815, 3.078, 20.699], [4.813, 8.213, 22.767], [1.277, 0.542, 20.424], [3.058, 4.379, 22.287], [6.562, 7.097, 22.478], [10.065, 4.378, 22.29], [10.061, 5.628, 23.876], [3.06, 1.849, 22.482], [8.689, 7.202, 18.928], [4.809, 4.332, 24.238], [1.314, 9.578, 24.239], [2.702, 8.801, 18.397], [10.061, 7.097, 22.482], [8.34, 3.036, 20.544], [1.314, 4.331, 24.25], [1.311, 1.52, 24.299], [8.312, 1.524, 24.298], [4.781, 8.86, 20.567], [8.308, 6.776, 24.296], [6.569, 4.376, 22.29], [4.813, 1.522, 24.291], [6.538, 3.063, 18.418], [4.812, 2.963, 22.766], [6.569, 9.626, 22.284], [1.38, 1.979, 18.98], [1.311, 8.212, 22.764], [1.311, 6.774, 24.297], [8.312, 8.215, 22.765], [2.419, 4.25, 16.551], [4.358, 3.481, 16.444], [7.984, 5.476, 19.743], [10.09, 0.988, 18.582], [2.602, 6.282, 20.096], [10.062, 10.875, 23.87], [1.535, 7.248, 18.846], [3.25, 1.04, 19.066], [2.888, 3.54, 18.545], [3.064, 7.098, 22.482], [6.564, 10.878, 23.869], [10.064, 9.627, 22.283], [10.112, 3.778, 18.284], [6.51, 4.125, 20.17], [8.422, 8.327, 20.646], [1.311, 2.965, 22.773], [8.314, 2.967, 22.771], [3.061, 10.874, 23.869], [8.317, 4.332, 24.248], [6.124, 0.615, 18.925], [9.092, 3.844, 13.427], [3.061, 5.627, 23.874], [6.565, 1.849, 22.479], [1.673, 2.189, 16.911], [4.814, 6.774, 24.3], [8.315, 9.581, 24.24], [2.979, 9.766, 20.09], [3.061, 9.626, 22.282], [2.177, 6.093, 17.289], [0.688, 4.466, 13.456], [10.422, 6.25, 19.712], [9.152, 6.143, 17.193], [8.258, 10.752, 20.095], [4.273, 9.801, 14.068], [10.325, 1.618, 15.081], [2.344, 0.324, 12.632], [5.862, 5.096, 14.275], [8.231, 2.382, 14.657], [9.732, 9.544, 15.965], [4.338, 3.384, 13.7], [4.686, 0.672, 16.625], [10.119, 6.474, 13.494], [0.608, 2.853, 11.871], [5.936, 10.199, 15.129], [2.308, 2.302, 14.442], [2.139, 6.174, 12.044], [2.926, 7.99, 15.283], [0.372, 4.462, 15.864], [6.193, 5.504, 16.961]]}, "run_times": ["melt and quench of 2 cells with the learned potential PET-MAD, 64 runs (164 atoms): 2,105 to 6,146 s each on 4 vCPUs (AMD EPYC, Intel Xeon).", "r²SCAN relaxation, 128 runs (164 atoms): 163 to 2,644 s each on 16 vCPUs (AMD EPYC, Intel Xeon).", "HSE06 single point, 4 runs (164 atoms): 470 to 730 s each on 16 vCPUs (AMD EPYC, Intel Xeon)."]}